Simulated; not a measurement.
{"formula": "ZrPd", "space_group": "Cmcm", "property": "relaxed structure and ground state", "method": {"name": "OFR2", "program": "VASP 6.6.1", "in_general": "The crystal is relaxed with density functional theory in VASP, a plane-wave PAW code, using OFR2, a meta-GGA functional that takes the density's Laplacian in place of the orbitals' kinetic energy, with spin. DFT starts from a learned potential's guess (PET-MAD or PET-OMat) where that lies near the starting structure, and from the starting structure too where the guess goes far. A few collinear magnetic orders are tried wherever a moment survives, and the relaxation keeps the starting symmetry unless such an order lowers it. All this is at 0 K, for perfectly ordered crystals, without zero-point energy, spin–orbit coupling, a Hubbard U or long-range dispersion forces. VASP gives the energies, forces and stresses, and our own optimiser moves the atoms and the cell, with the stress corrected for the finite cutoff. In our tests 14 of 17 magnets with up to four atoms gave a result, for 4 to 38 core-hours each, and most larger ones hadn't after three hours on 16 CPUs. Its stress missed its energy's slope by enough to move the volumes of elemental H, Mn and Fe by 4 to 5%, and its forces on Zr were noisy by up to 0.08 eV/Å. Two elements that it doesn't take here converged in it to energies that seem too low by over 0.1 eV per atom, and a compound could do the same.", "caveats": ["In our tests this functional took one or more elements, which it isn't run on, to energies that seem too low by over 0.1 eV per atom. A compound could do the same."]}, "structure": {"cell": {"a": 3.36, "b": 10.333, "c": 4.314}, "sites": [["Zr", "4c", 0, 0.1422, 0.25], ["Pd", "4c", 0, 0.4114, 0.25]], "relaxed_in": "OFR2", "starting_structure": "a calculated one from the Materials Project", "before_relaxation": {"space_group": "Cmcm", "cell": {"a": 3.377, "b": 10.417, "c": 4.333}, "sites": [["Zr", "4c", 0, 0.1408, 0.25], ["Pd", "4c", 0, 0.4108, 0.25]]}}, "values": {"volume_Å3_per_atom": 18.72, "density_g_per_cm3": 8.76, "formation_energy_eV_per_atom": -0.69, "band_gap_eV": 0.0, "magnetic_order": "none"}, "notes_on_the_results": {"notes": ["Relaxed ZrPd: space group Cmcm, 4 atoms in the primitive cell, 18.72 Å³ per atom, 8.76 g/cm³", "Neighbours: Zr has 7 Pd (1 at 2.78, 4 at 2.79 and 2 at 2.92 Å) and 6 Zr (2 at 3.36 and 4 at 3.53 Å). Pd has 7 Zr (1 at 2.78, 4 at 2.79 and 2 at 2.92 Å) and 2 Pd at 2.83 Å.", "Formation energy: −0.690 eV per atom, from hcp Zr (space group P6_3/mmc) and fcc Pd (space group Fm-3m, ferromagnetic in OFR2, unlike the real metal).", "Magnetism: no moments. No lower state came from starting with parallel spins.", "Band gap (OFR2): none, so it is a metal. The density of states at the Fermi level, averaged over about 0.1 eV, is 0.59 per eV per atom."]}, "run_times": {"this_calculation": ["VASP, OFR2 single point, 3 runs (4 atoms, light settings): from 17 min (320 k-points) to 28 min (320 k-points, spin-polarised) on 4 vCPUs, summing to 63 min.", "The learned potential PET-OMat, finite-difference Hessian to precondition DFT's relaxation, 2 runs (4 atoms): 8 to 15 s each on 4 vCPUs.", "VASP, OFR2 relaxation, 2 runs (4 atoms): 22 min (270 k-points, 16 steps) and 85 min (1,536 k-points, 15 steps) on 16 vCPUs (AMD EPYC).", "VASP, OFR2 single point with band energies (4 atoms, 576 k-points, bands at 256 k-points): 18 min on 16 vCPUs (AMD EPYC).", "Together these used 38 vCPU-hours."]}}